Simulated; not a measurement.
{"material": "amorphous Sb₁₅Ge₁₁Te₇₄", "family": "selector and phase-change alloys", "design": {"base": "Te", "second": "Sb", "second_percent": 15, "third": "Ge", "third_percent": 11, "fourth": null, "fourth_percent": 0}, "nominal_atomic_percent": {"Ge": 11.0, "Sb": 15.0, "Te": 74.0}, "method": "A learned potential (a NEP) cooled 6 melts of about 100 atoms (starting temperature 1200 K) at 0.7 to 2.1 K/ps, under 0.3 GPa, and another, PET-MAD, annealed them. r²SCAN+rVV10 then relaxed each glass's atoms and volume at 0 K. The melts were cooled under a load, which was chosen to bring six trial glasses near their measured densities. So fast a quench leaves more disorder than a real glass has, and the composition may really crystallise or unmix. VASP then calculated the cells in r²SCAN+rVV10 at one k-point, without spin. A cell counts as relaxed if no force is over 0.15 eV/Å. A learned potential proposes how the ions follow a strain or a field, and directions in which it slides are pinned. That can leave one cell's modulus a fifth too high. The moduli are Voigt's averages, an upper bound. Neighbours are counted within 0.4 Å of the sum of their covalent radii but not across four-membered rings, and their means are over the atoms. The mean bond length averages each kind of bond's median. The formation energy is from the elements' crystals and molecules, whose runs had their own cutoff and k-meshes, with no correction. The electrons' responses are plain r²SCAN's. The spectrum is of independent electrons on a finer mesh, with the empty bands raised by HSE06's shift. Tauc's line is fitted where α is 100,000 to 400,000 per cm. The index is at 1550 nm, from that spectrum alone. The index leaves out the defects' absorption, below the Tauc gap or under 0.25 eV in r²SCAN. A nearly gapless cell's index can be a fifth from the others'.", "check_against_measurements": {"summary": "Against measurements on chalcogenide films and glasses, this method's mean error, and its root-mean-square error in a change, were: density 3% low and 4% (32 cases, and 1 with no value); Young's modulus 14% low and 20% (32 cases); index 7% high and 11% (18 cases); dielectric constant κ 4% high and 24% (8 cases, and 2 with no value); Tauc gap 22% low and 29% (27 cases). Over amorphous materials of all sorts, they were 1% high and 2% for 50 bond lengths, and 1% high and 13% for 53 coordination numbers. Between like materials the Tauc gap did no better than predicting no change. There were too few cases to judge dielectric constant κ. No formation energy or thermal conductivity was compared.", "properties": {"density": {"bar": "met", "least_change_taken_as_resolved": "10%"}, "Young's modulus": {"bar": "missed, with an error in a change of 20%, against a bar of 13% and 44% for predicting no change", "least_change_taken_as_resolved": "22%"}, "refractive index": {"bar": "missed, with an error in a change of 11%, against a bar of 3.5% and 22% for predicting no change", "least_change_taken_as_resolved": "13%"}, "mean bond length": {"bar": "missed, with an error in a change of 2.7% among films, against a bar of 2% and 22% for predicting no change", "least_change_taken_as_resolved": "4%"}, "mean coordination number": {"bar": "missed, with an error in a change of 13% (15% among films), against a bar of 10% and 69% for predicting no change", "least_change_taken_as_resolved": "17%"}}, "failed": {"Tauc gap, between like materials": "an error in a change of 29%, against a bar of 9% and 24% for predicting no change"}}, "remarks": ["Tauc's line is fitted to the cells' mean r²SCAN spectrum of independent electrons, raised by that much, where α is 100,000 to 400,000 cm⁻¹."], "density_g_per_cm3": {"mean": 5.67, "standard_error": 0.038, "cells": 6}, "youngs_modulus_gpa": {"mean": 20.775, "standard_error": 0.857, "cells": 6}, "refractive_index": {"mean": 4.775, "standard_error": 0.137, "cells": 4}, "tauc_gap_ev": {"mean": 0.628, "standard_error": 0.065, "cells": 4}, "mean_coordination": {"mean": 2.577, "standard_error": 0.029, "cells": 6}, "mean_bond_length_angstrom": {"mean": 2.807, "standard_error": 0.012, "cells": 6}, "formation_energy_ev_per_atom": {"mean": 0.05, "standard_error": 0.002, "cells": 6}, "reuss_lower_bound_on_youngs_modulus_gpa": 19.014, "neighbours": {"Ge": {"Ge": {"number": 0.061, "median_distance_angstrom": 2.521}, "Sb": {"number": 0.03, "median_distance_angstrom": 2.714}, "Te": {"number": 3.591, "median_distance_angstrom": 2.655}}, "Sb": {"Ge": {"number": 0.022, "median_distance_angstrom": 2.714}, "Sb": {"number": 0.022, "median_distance_angstrom": 2.961}, "Te": {"number": 3.222, "median_distance_angstrom": 2.897}}, "Te": {"Ge": {"number": 0.534, "median_distance_angstrom": 2.655}, "Sb": {"number": 0.653, "median_distance_angstrom": 2.897}, "Te": {"number": 1.086, "median_distance_angstrom": 2.849}}}, "spectrum": {"note": "Near and below the gap it includes the defect states that so fast a quench leaves.", "photon_energy_ev": [0.1, 0.6, 1.1, 1.6, 2.1, 2.6, 3.1, 3.6], "epsilon_2": [0.0, 4.355, 8.877, 16.332, 20.229, 19.969, 17.015, 13.433]}, "notes_on_the_results": {"remarks": ["1 of the 6 melts showed Bragg peaks at first, and ended amorphous only when cooled again, faster.", "Cell 1 gave no response to a field. The electrons didn't reach self-consistency.", "Cell 2 gave no response to a field. Its gap in r²SCAN is under 0.25 eV, which is too narrow for a finite field.", "Cell 3 gave no response to a field. Its gap in r²SCAN is under 0.25 eV, which is too narrow for a finite field.", "Cell 4 gave no response to a field. Its gap in r²SCAN is under 0.25 eV, which is too narrow for a finite field.", "HSE06's highest filled and lowest empty levels at Γ, which may be a defect's, lie 0.83, 0.48, 0.43, 0.22 eV apart in the cells. It puts the six levels on each side of the gap 0.28 eV further apart, on average, than r²SCAN does.", "The cells' own indices are 4.376, 4.810, 5.033, 4.863, and those cells' mean density is 5.635 g/cm³.", "These cells' mean spectrum absorbs at the index's wavelength (α is about 40,000 cm⁻¹), so that figure is the real part."]}, "run_times": ["melt and quench on a learned NEP in LAMMPS, and an anneal on PET-MAD-S 1.6, 6 runs (97 to 103 atoms): 865 to 1,026 s each on 4 vCPUs (AMD EPYC).", "r²SCAN+rVV10 relaxation in VASP, 6 runs (97 to 103 atoms): 1,505 to 3,213 s each on 16 vCPUs (AMD EPYC, Intel Xeon).", "a step, with no result, 4 runs: 126 to 4,663 s each on 16 vCPUs (AMD EPYC, Intel Xeon).", "r²SCAN+rVV10 elastic constants in VASP, 6 runs (97 to 103 atoms): 1,128 to 1,558 s each on 16 vCPUs (AMD EPYC, Intel Xeon).", "HSE06 levels in VASP, 4 runs (97 to 103 atoms): 234 to 322 s each on 16 vCPUs (AMD EPYC, Intel Xeon).", "r²SCAN optical spectrum in VASP, 4 runs (97 to 103 atoms): 509 to 786 s each on 16 vCPUs (AMD EPYC, Intel Xeon)."]}